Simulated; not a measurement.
{"material": "amorphous SiO₂/largely crystalline HfO₂ with an oxide layer of 50% Nb and 50% Zr, at 10.9×10¹⁴ cations/cm²", "family": "thinner and thicker dipole layers between amorphous silica and largely crystalline hafnia", "design": {"dopant": "Zr", "codopant": "Nb", "share": 50, "cations": 12}, "added_cations_1e14_per_cm2": {"Nb": 5.44, "Zr": 5.44}, "method": "Learned potentials made this structure. NEP89 quenched the two films, and PET-MAD relaxed them, and then, with every mass set to 25 u, melted the middle of the stack at 5000 K, held it at 3200 K for 4.5 ps, cooled it to 1400 K in 9 ps and then to 100 K, and relaxed it. r²SCAN at 500 eV (PAW, Γ point, dipole correction) then relaxed it for up to 12 steps, towards 0.12 eV/Å. Atoms tagged 0 stayed where the potentials put them, and those tagged 2 moved as one body. The undoped stacks' and crystalline oxides' values were calculated beforehand in the DFT code, with the same PAW files. A threshold shift is the vacuum step of a blank, which is the same stack with a layer of HfO₂, less this stack's. The blank's layer has as many cations as this one. What HSE06 adds to the blank is taken from a blank with eight. No cell was tested for whether bonds still join the silica to the hafnia.", "check_against_measurements": "At this dose the method failed its check. With La, Al and Y, mean shifts from the blank were 0.37 V off, where predicting no shift gives 0.29, though the three came out in the measured order. From the stack with no layer, which wasn't the check's zero, they were 0.20 V off. The measured values were interpolated or scaled from other doses, and the other elements and quantities are unchecked at this one. No measured shift was compared for Nb. No measured shift was compared for Zr.", "limits": "There is no silicon channel, gate metal or fixed charge, and the layer was put at the interface by hand. The potentials have no explicit long-range electrostatics. PET-MAD's energies favour large dipoles more than r²SCAN's do, so it probably exaggerates differences between layers. The slab's free faces can set its gap. The melt's height is fixed by an assumed volume for each oxide, which the added thickness mostly repeats.", "note": "This is one small glass. Its step scatters from glass to glass by 0.6 to 1.2 V, depending on the layer, so only the mean of many is a prediction. A state's shares are as the DFT code divides it among the atoms, and another division would give other shares.", "zero_of_the_shifts": "The blank only adds HfO₂ to HfO₂, which should shift nothing, yet its vacuum step lies 0.41 ± 0.05 V from that of the stack with no layer, for an unknown cause. So the zero of these shifts is unsure by about that much, and those from the blank were mostly more negative than the measured ones. This layer's mean shift is negative from the blank and positive from the stack with no layer, so the calculation doesn't show which way it moves a threshold.", "threshold_shift_of_all_cells_V": {"mean": -0.252, "standard_error": 0.07, "cells": 127, "mean_from_the_stack_with_no_layer": 0.148}, "r2SCAN": {"vacuum_step_hafnia_less_silica_eV": -2.508, "slab_gap_eV": 0.819, "highest_filled_state_shares": {"Si": 0.06, "O": 0.94, "Hf": 0.0, "Zr": 0.0, "Nb": 0.0}, "lowest_empty_state_shares": {"Si": 0.0, "O": 0.35, "Hf": 0.05, "Zr": 0.05, "Nb": 0.56}, "threshold_shift_V": 1.866, "largest_force_left_eV_per_angstrom": 0.064, "dopants": {"Nb": {"effective_coordination_number": 4.6, "oxygen_bond_angstrom": 1.92, "share_of_its_oxygens_on_Si": 0.14, "share_of_its_oxygens_on_Hf": 0.55}, "Zr": {"effective_coordination_number": 4.99, "oxygen_bond_angstrom": 2.068, "share_of_its_oxygens_on_Si": 0.29, "share_of_its_oxygens_on_Hf": 0.25}}, "Si_O_Si_bridges": 42, "oxygens_on_one_Si": 12, "O_O_bonds": 0}, "structure_from_the_learned_potentials": {"cell_angstrom": [10.5, 10.5, 31.0], "elements": "Si Si O O Si O Si O Si Si O O O O O O Si O O Si O O Si O O O O O Si O O O O Si O O Si Si O O Si O Si Si O O Si Si O O O O O O Si O O O O O O O Si O O Si O Si Si O O Si O O O O O O Hf O Hf O O O Hf O O O O O O O Hf O O Hf O O O Hf O Hf Hf Hf Hf O Hf O Hf Hf O Hf O O O O O Hf O O Hf Hf O O Hf Hf O O O O O O O O O Hf Hf O O O Hf O Hf Hf O Zr O O Nb O O O Zr O Zr O O Zr O O O Nb O O Nb O O O Nb O O O O O O Nb Zr O O Zr O Nb O", "tags": "010100001110000111011110010011111110011000011100010101100011100111101110222111122111211111221222111121221221211221212112212121111211122211211112111111111111111111111111111111111111111", "positions_angstrom": [[4.026, 0.804, 6.054], [0.166, 4.356, 11.292], [7.85, 9.579, 5.208], [6.357, 7.608, 9.756], [6.425, 9.243, 5.966], [7.815, 1.216, 8.422], [9.622, 6.257, 5.883], [5.628, 2.714, 8.701], [2.843, 9.284, 10.832], [2.645, 2.691, 10.53], [8.662, 7.072, 14.788], [0.784, 2.546, 5.363], [5.471, 4.987, 5.414], [0.204, 5.222, 5.183], [9.85, 6.064, 7.502], [4.275, 7.056, 8.16], [6.814, 1.974, 9.445], [2.057, 10.259, 9.811], [6.724, 6.075, 7.475], [5.713, 6.555, 8.665], [1.41, 3.327, 11.4], [3.606, 3.911, 10.129], [1.008, 1.912, 14.635], [9.876, 7.841, 5.536], [8.093, 5.905, 5.374], [1.127, 0.946, 13.327], [2.8, 4.302, 5.302], [1.184, 4.244, 7.376], [8.637, 10.064, 11.415], [6.095, 1.034, 10.567], [1.7, 6.199, 8.851], [2.173, 2.073, 9.122], [6.913, 3.022, 12.835], [4.72, 4.033, 8.986], [5.624, 5.226, 9.594], [3.598, 0.368, 7.587], [8.024, 10.09, 8.331], [2.716, 7.471, 8.625], [4.372, 9.781, 11.151], [4.524, 2.376, 5.898], [1.084, 0.961, 5.666], [5.212, 10.276, 5.582], [9.383, 9.387, 5.778], [6.505, 3.329, 14.387], [9.355, 3.66, 12.13], [3.578, 1.729, 11.47], [1.238, 4.073, 5.764], [2.177, 0.593, 8.376], [4.113, 4.438, 7.555], [5.445, 0.697, 13.122], [6.049, 7.687, 5.567], [2.119, 8.602, 7.731], [2.629, 0.649, 5.186], [8.419, 9.696, 9.856], [8.095, 2.66, 11.797], [6.734, 9.429, 7.568], [9.28, 9.691, 7.383], [1.032, 0.646, 7.254], [7.69, 3.04, 10.292], [9.946, 2.174, 14.867], [2.138, 9.243, 12.318], [10.432, 10.447, 5.085], [4.257, 4.004, 5.998], [7.17, 2.19, 15.41], [7.916, 9.99, 14.748], [0.807, 9.875, 12.989], [9.072, 5.681, 19.701], [0.467, 5.274, 8.396], [4.87, 0.75, 11.601], [8.52, 1.112, 11.866], [10.094, 9.631, 11.929], [6.55, 6.152, 5.881], [5.494, 9.796, 25.103], [7.96, 8.377, 23.761], [2.944, 9.92, 25.217], [1.278, 6.556, 21.576], [1.859, 1.225, 15.873], [0.268, 1.26, 23.231], [10.265, 1.119, 21.163], [10.467, 9.948, 25.26], [9.796, 1.373, 24.907], [0.034, 8.152, 20.007], [0.148, 8.253, 23.195], [7.703, 8.637, 19.919], [9.563, 4.711, 24.774], [7.212, 0.249, 17.786], [2.574, 2.448, 17.933], [9.22, 2.86, 21.076], [6.186, 3.698, 19.974], [1.223, 3.118, 21.559], [3.056, 6.577, 25.144], [7.984, 4.525, 23.59], [4.581, 0.908, 21.347], [0.56, 3.036, 25.053], [8.429, 6.403, 25.234], [6.716, 9.981, 23.534], [7.217, 8.257, 16.686], [4.954, 7.529, 12.622], [5.382, 5.035, 23.027], [0.16, 6.606, 18.625], [5.524, 1.321, 23.298], [2.144, 8.174, 20.76], [4.199, 8.259, 24.655], [1.889, 3.032, 23.528], [5.484, 8.261, 20.753], [2.712, 8.286, 23.241], [1.6, 9.983, 23.61], [0.214, 4.795, 23.167], [4.251, 1.073, 24.907], [9.239, 8.28, 21.517], [3.797, 9.602, 20.931], [9.621, 8.052, 24.812], [0.369, 6.463, 25.116], [2.134, 7.245, 18.911], [2.789, 4.824, 23.3], [6.177, 10.148, 21.57], [5.777, 1.763, 25.915], [2.284, 3.291, 19.759], [8.474, 6.579, 22.157], [8.646, 2.983, 25.616], [6.925, 6.351, 23.717], [3.538, 2.81, 16.179], [8.035, 0.893, 24.186], [2.98, 7.824, 10.23], [4.318, 4.96, 24.809], [7.31, 5.026, 18.966], [10.443, 2.663, 17.403], [3.92, 6.951, 20.932], [6.246, 6.246, 20.361], [3.475, 3.037, 24.978], [7.765, 3.052, 18.039], [5.538, 8.092, 22.925], [10.314, 4.617, 9.74], [5.548, 6.789, 25.091], [2.729, 1.168, 23.386], [1.682, 6.487, 23.546], [4.86, 4.86, 21.013], [1.21, 1.455, 19.661], [6.007, 4.316, 25.595], [8.97, 10.21, 21.865], [3.905, 6.456, 18.163], [9.608, 0.31, 19.302], [10.125, 4.582, 21.196], [6.836, 2.83, 24.676], [8.408, 5.345, 17.107], [8.968, 3.333, 16.229], [0.153, 5.68, 12.233], [10.194, 4.739, 14.978], [8.509, 9.575, 18.486], [0.806, 6.277, 16.738], [0.846, 4.72, 19.509], [10.021, 10.427, 16.86], [4.092, 7.532, 14.488], [5.116, 3.314, 17.41], [6.168, 0.31, 14.908], [0.408, 9.086, 14.346], [7.581, 6.284, 12.183], [9.358, 8.94, 15.563], [1.291, 9.953, 21.595], [2.306, 10.11, 17.884], [3.526, 7.63, 16.538], [7.145, 6.534, 16.149], [1.94, 3.324, 14.694], [7.456, 9.164, 12.121], [1.564, 5.273, 15.401], [4.682, 9.374, 15.149], [5.164, 1.15, 19.472], [4.911, 0.945, 16.634], [6.145, 2.011, 18.13], [5.62, 6.459, 15.028], [2.355, 6.456, 14.243], [3.074, 4.835, 16.548], [5.956, 5.966, 17.686], [4.936, 3.275, 14.668], [3.838, 2.877, 21.188], [0.882, 1.029, 17.778], [9.059, 5.574, 13.464], [3.631, 4.819, 19.366], [4.798, 8.337, 18.71], [4.028, 9.535, 17.242], [7.527, 4.58, 14.741], [6.483, 7.636, 11.619], [9.504, 8.086, 17.608]]}, "structure_after_r2SCAN": {"cell_angstrom": [10.5, 10.5, 31.0], "elements": "Si Si O O Si O Si O Si Si O O O O O O Si O O Si O O Si O O O O O Si O O O O Si O O Si Si O O Si O Si Si O O Si Si O O O O O O Si O O O O O O O Si O O Si O Si Si O O Si O O O O O O Hf O Hf O O O Hf O O O O O O O Hf O O Hf O O O Hf O Hf Hf Hf Hf O Hf O Hf Hf O Hf O O O O O Hf O O Hf Hf O O Hf Hf O O O O O O O O O Hf Hf O O O Hf O Hf Hf O Zr O O Nb O O O Zr O Zr O O Zr O O O Nb O O Nb O O O Nb O O O O O O Nb Zr O O Zr O Nb O", "tags": "010100001110000111011110010011111110011000011100010101100011100111101110222111122111211111221222111121221221211221212112212121111211122211211112111111111111111111111111111111111111111", "positions_angstrom": [[4.026, 0.804, 6.054], [0.205, 4.313, 11.267], [7.85, 9.579, 5.208], [6.335, 7.635, 9.687], [6.425, 9.243, 5.966], [7.815, 1.216, 8.422], [9.622, 6.257, 5.883], [5.628, 2.714, 8.701], [2.91, 9.241, 10.77], [2.685, 2.664, 10.542], [8.666, 6.95, 14.746], [0.784, 2.546, 5.363], [5.471, 4.987, 5.414], [0.204, 5.222, 5.183], [9.85, 6.064, 7.502], [4.255, 7.041, 8.065], [6.819, 1.978, 9.43], [2.095, 10.262, 9.827], [6.724, 6.075, 7.475], [5.673, 6.561, 8.617], [1.45, 3.3, 11.414], [3.635, 3.89, 10.147], [1.025, 1.818, 14.405], [9.876, 7.841, 5.536], [8.093, 5.905, 5.374], [1.158, 0.854, 13.106], [2.8, 4.302, 5.302], [1.184, 4.244, 7.376], [8.659, 10.0, 11.392], [6.134, 1.045, 10.579], [1.697, 6.198, 8.857], [2.178, 2.063, 9.142], [6.946, 2.963, 12.727], [4.722, 4.037, 8.982], [5.599, 5.255, 9.583], [3.598, 0.368, 7.587], [8.024, 10.09, 8.331], [2.702, 7.476, 8.559], [4.426, 9.758, 11.131], [4.524, 2.376, 5.898], [1.084, 0.961, 5.666], [5.212, 10.276, 5.582], [9.383, 9.387, 5.778], [6.511, 3.23, 14.268], [9.4, 3.598, 12.084], [3.626, 1.712, 11.489], [1.238, 4.073, 5.764], [2.177, 0.593, 8.376], [4.113, 4.438, 7.555], [5.497, 0.639, 13.125], [6.049, 7.687, 5.567], [2.091, 8.628, 7.731], [2.629, 0.649, 5.186], [8.412, 9.654, 9.841], [8.152, 2.599, 11.726], [6.734, 9.429, 7.568], [9.28, 9.691, 7.383], [1.032, 0.646, 7.254], [7.745, 3.027, 10.24], [9.958, 2.028, 14.658], [2.197, 9.114, 12.254], [10.432, 10.447, 5.085], [4.257, 4.004, 5.998], [7.186, 2.072, 15.252], [8.047, 9.837, 14.739], [0.859, 9.764, 12.875], [9.015, 5.39, 19.585], [0.467, 5.274, 8.396], [4.913, 0.724, 11.605], [8.599, 1.058, 11.817], [10.105, 9.493, 11.879], [6.55, 6.152, 5.881], [5.387, 9.453, 24.929], [7.852, 8.034, 23.586], [2.837, 9.577, 25.042], [1.2, 6.154, 21.397], [1.914, 1.093, 15.605], [0.154, 0.945, 23.048], [10.126, 0.75, 20.97], [10.36, 9.604, 25.085], [9.688, 1.03, 24.732], [-0.017, 7.807, 19.904], [0.049, 7.887, 23.014], [7.538, 8.229, 19.769], [9.456, 4.367, 24.599], [7.016, 0.012, 17.506], [2.621, 2.225, 17.758], [9.161, 2.535, 20.92], [6.111, 3.323, 19.732], [1.177, 2.803, 21.357], [2.948, 6.234, 24.97], [7.877, 4.182, 23.415], [4.506, 0.554, 21.133], [0.452, 2.693, 24.879], [8.321, 6.06, 25.06], [6.608, 9.638, 23.359], [7.137, 8.05, 16.673], [4.976, 7.438, 12.518], [5.281, 4.668, 22.854], [0.087, 6.334, 18.469], [5.416, 0.978, 23.123], [2.064, 7.819, 20.628], [4.092, 7.916, 24.48], [1.782, 2.689, 23.353], [5.395, 7.896, 20.599], [2.604, 7.943, 23.066], [1.493, 9.64, 23.436], [0.116, 4.439, 23.0], [4.144, 0.73, 24.733], [9.104, 7.94, 21.346], [3.696, 9.266, 20.753], [9.514, 7.709, 24.637], [0.261, 6.12, 24.941], [2.089, 6.946, 18.766], [2.682, 4.481, 23.125], [6.088, 9.803, 21.383], [5.669, 1.42, 25.741], [2.209, 3.005, 19.561], [8.328, 6.258, 22.007], [8.539, 2.64, 25.441], [6.818, 6.008, 23.542], [3.574, 2.641, 15.983], [7.927, 0.55, 24.011], [3.071, 7.796, 10.157], [4.211, 4.617, 24.634], [7.267, 4.738, 18.815], [10.518, 2.526, 17.154], [3.841, 6.598, 20.839], [6.166, 5.867, 20.223], [3.368, 2.694, 24.803], [7.76, 2.815, 17.868], [5.422, 7.773, 22.774], [10.332, 4.584, 9.73], [5.44, 6.446, 24.916], [2.622, 0.825, 23.211], [1.575, 6.144, 23.372], [4.763, 4.514, 20.834], [0.999, 1.154, 19.365], [5.9, 3.973, 25.421], [8.87, 9.849, 21.783], [3.814, 6.166, 17.93], [9.132, -0.053, 19.316], [10.098, 4.249, 21.015], [6.729, 2.487, 24.501], [8.417, 5.178, 17.018], [9.015, 3.158, 16.083], [0.162, 5.635, 12.216], [10.185, 4.599, 14.857], [8.233, 9.253, 18.324], [0.797, 6.16, 16.578], [0.782, 4.42, 19.29], [10.08, 10.284, 16.811], [4.09, 7.423, 14.347], [5.103, 3.162, 17.263], [6.273, 0.153, 14.875], [0.522, 9.017, 14.278], [7.608, 6.237, 12.07], [9.482, 8.763, 15.476], [1.191, 9.648, 21.419], [2.406, 9.937, 17.631], [3.53, 7.487, 16.395], [7.11, 6.343, 16.056], [1.944, 3.226, 14.51], [7.465, 9.123, 12.113], [1.545, 5.136, 15.238], [4.821, 9.187, 15.085], [5.065, 0.798, 19.249], [4.864, 0.849, 16.441], [6.083, 1.844, 18.02], [5.62, 6.335, 14.904], [2.36, 6.317, 14.111], [3.048, 4.686, 16.422], [5.924, 5.709, 17.541], [4.944, 3.227, 14.544], [3.774, 2.546, 20.977], [1.007, 0.835, 17.465], [9.032, 5.506, 13.369], [3.542, 4.543, 19.206], [4.763, 8.009, 18.598], [4.168, 9.339, 17.146], [7.512, 4.491, 14.655], [6.506, 7.604, 11.532], [9.481, 7.93, 17.51]]}, "run_times": ["melt and quench of 2 cells with the learned potential PET-MAD, 64 runs (183 atoms): 2,606 to 5,944 s each on 4 vCPUs (AMD EPYC, Intel Xeon).", "r²SCAN relaxation, 127 runs (183 atoms): 111 to 763 s each on 16 vCPUs (AMD EPYC, Intel Xeon).", "HSE06 single point, 4 runs (183 atoms): 611 to 882 s each on 16 vCPUs (AMD EPYC, Intel Xeon)."]}